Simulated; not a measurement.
{"series": "Ions by the loss of acac from M(OH)(acac), in the gas", "what_changes": "the central atom, M", "about": "These values are gathered from the members' own records, and the series may have further members that aren't given here. A pair of members is compared in the methods that have both. The methods disagree on it if two put it in opposite orders, each by more than any stated margin, and it's otherwise too close to tell if one is within that margin. Signs are counted likewise. A percentage is null where the mean size is within the margin. Agreement between methods doesn't show that they're right.", "quantities": [{"quantity": "the threshold at 0 K of dissociative attachment, with the electron on what is lost, in eV", "methods_and_checks": ["A threshold is the least energy that an electron has to bring for the parts at rest, with no barrier or resonance calculated, and a negative one means that the step gives out energy. Single points in PySCF, in a triple-zeta basis with diffuse functions (quadruple zeta for CCSD(T)), on ωB97X-D3(BJ) structures, with a shared spin–orbit shift and, unless the value is vertical, zero-point energy. A member may never have been made. Each ion has the lowest form that any start reached. Other isomers weren't searched for, and may lie lower. Thresholds of attachment aren't checked against measurements."], "members": [{"member": "e⁻ + Mg(OH)(acac) → Mg(OH) + acac⁻", "ωB97M-V": 2.49, "PBE0-D3(BJ)": 2.32, "r²SCAN-D4": 2.33, "B2GP-PLYP-D3(BJ)": 2.44, "CCSD(T)": 2.47}, {"member": "e⁻ + Mn(OH)(acac) → Mn(OH) + acac⁻", "ωB97M-V": 1.78, "PBE0-D3(BJ)": 1.66, "r²SCAN-D4": 1.61, "B2GP-PLYP-D3(BJ)": 1.77}, {"member": "e⁻ + Ni(OH)(acac) → Ni(OH) + acac⁻", "note": "In the reference determinant of B2GP-PLYP-D3(BJ), Ni(OH) is a mixture of spins (⟨S²⟩ is 1.60, against 0.75 for a pure doublet), which makes B2GP-PLYP-D3(BJ) less sure. In B2GP-PLYP-D3(BJ), Ni(OH) slid away from the electronic state that it started in.", "ωB97M-V": 1.42, "PBE0-D3(BJ)": 1.5, "r²SCAN-D4": 1.69, "B2GP-PLYP-D3(BJ)": 1.89}, {"member": "e⁻ + Pt(OH)(acac) → Pt(OH) + acac⁻", "ωB97M-V": 0.7, "PBE0-D3(BJ)": 0.78, "r²SCAN-D4": 0.87, "B2GP-PLYP-D3(BJ)": 0.77}, {"member": "e⁻ + Zn(OH)(acac) → Zn(OH) + acac⁻", "ωB97M-V": 1.38, "PBE0-D3(BJ)": 1.31, "r²SCAN-D4": 1.3, "B2GP-PLYP-D3(BJ)": 1.4}, {"member": "e⁻ + Ge(OH)(acac) → Ge(OH) + acac⁻", "ωB97M-V": 1.34, "PBE0-D3(BJ)": 1.31, "r²SCAN-D4": 1.34, "B2GP-PLYP-D3(BJ)": 1.4}, {"member": "e⁻ + Sn(OH)(acac) → Sn(OH) + acac⁻", "ωB97M-V": 1.2, "PBE0-D3(BJ)": 1.15, "r²SCAN-D4": 1.18, "B2GP-PLYP-D3(BJ)": 1.25}], "agreement": {"margin": 0.05, "all methods": {"on_each_member's_sign": {"agree": 7, "disagree": 0}, "on_each_pair's_order": {"agree": 18, "disagree": 1, "too_close_to_tell": 2}}, "PBE0-D3(BJ) against ωB97M-V": {"on_each_member's_sign": {"agree": 7, "disagree": 0}, "on_each_pair's_order": {"agree": 19, "disagree": 0, "too_close_to_tell": 2}, "mean_difference": -0.04, "mean_absolute_difference_as_percent_of_the_mean_size": 5.8, "mean_absolute_difference_in_changes_between_members_as_percent_of_their_mean_size": 18.0}, "r²SCAN-D4 against ωB97M-V": {"on_each_member's_sign": {"agree": 7, "disagree": 0}, "on_each_pair's_order": {"agree": 18, "disagree": 1, "too_close_to_tell": 2}, "mean_difference": 0.00143, "mean_absolute_difference_as_percent_of_the_mean_size": 8.4, "mean_absolute_difference_in_changes_between_members_as_percent_of_their_mean_size": 31.2}, "B2GP-PLYP-D3(BJ) against ωB97M-V": {"on_each_member's_sign": {"agree": 7, "disagree": 0}, "on_each_pair's_order": {"agree": 18, "disagree": 1, "too_close_to_tell": 2}, "mean_difference": 0.0871, "mean_absolute_difference_as_percent_of_the_mean_size": 7.1, "mean_absolute_difference_in_changes_between_members_as_percent_of_their_mean_size": 26.6}}}, {"quantity": "the threshold at 0 K of dissociative ionisation, in eV", "methods_and_checks": ["A threshold is the least energy that an electron has to bring for the parts at rest, with no barrier or resonance calculated, and a negative one means that the step gives out energy. Single points in PySCF, in a triple-zeta basis with diffuse functions (quadruple zeta for CCSD(T)), on ωB97X-D3(BJ) structures, with a shared spin–orbit shift and, unless the value is vertical, zero-point energy. A member may never have been made. Each ion has the lowest form that any start reached. Other isomers weren't searched for, and may lie lower. The check that follows covers only the members that are marked as within it. On 16 measured thresholds of dissociative ionisation (of halomethanes, three hydrides and three carbonyls), ωB97M-V is off by a mean of 0.25 eV (2.1%), which passes the limit of 3% that was set beforehand, as do its trends."], "members": [{"member": "e⁻ + Mg(OH)(acac) → Mg(OH)⁺ + acac + 2 e⁻", "ωB97M-V": 12.53, "PBE0-D3(BJ)": 12.55, "r²SCAN-D4": 12.52, "B2GP-PLYP-D3(BJ)": 12.72, "CCSD(T)": 12.61}, {"member": "e⁻ + Mn(OH)(acac) → Mn(OH)⁺ + acac + 2 e⁻", "ωB97M-V": 11.85, "PBE0-D3(BJ)": 11.82, "r²SCAN-D4": 11.88, "B2GP-PLYP-D3(BJ)": 12.03}, {"member": "e⁻ + Ni(OH)(acac) → Ni(OH)⁺ + acac + 2 e⁻", "ωB97M-V": 12.49, "PBE0-D3(BJ)": 12.49, "r²SCAN-D4": 12.71, "B2GP-PLYP-D3(BJ)": 12.76}, {"member": "e⁻ + Pt(OH)(acac) → Pt(OH)⁺ + acac + 2 e⁻", "ωB97M-V": 12.49, "PBE0-D3(BJ)": 12.61, "r²SCAN-D4": 12.88, "B2GP-PLYP-D3(BJ)": 12.85}, {"member": "e⁻ + Zn(OH)(acac) → Zn(OH)⁺ + acac + 2 e⁻", "ωB97M-V": 12.73, "PBE0-D3(BJ)": 12.71, "r²SCAN-D4": 12.87, "B2GP-PLYP-D3(BJ)": 12.86}, {"member": "e⁻ + Ge(OH)(acac) → Ge(OH)⁺ + acac + 2 e⁻", "ωB97M-V": 10.83, "PBE0-D3(BJ)": 10.91, "r²SCAN-D4": 11.02, "B2GP-PLYP-D3(BJ)": 11.02}, {"member": "e⁻ + Sn(OH)(acac) → Sn(OH)⁺ + acac + 2 e⁻", "ωB97M-V": 10.6, "PBE0-D3(BJ)": 10.58, "r²SCAN-D4": 10.68, "B2GP-PLYP-D3(BJ)": 10.72}], "agreement": {"margin": 0.05, "all methods": {"on_each_member's_sign": {"agree": 7, "disagree": 0}, "on_each_pair's_order": {"agree": 17, "disagree": 1, "too_close_to_tell": 3}}, "PBE0-D3(BJ) against ωB97M-V": {"on_each_member's_sign": {"agree": 7, "disagree": 0}, "on_each_pair's_order": {"agree": 18, "disagree": 0, "too_close_to_tell": 3}, "mean_difference": 0.0214, "mean_absolute_difference_as_percent_of_the_mean_size": 0.3, "mean_absolute_difference_in_changes_between_members_as_percent_of_their_mean_size": 6.6}, "r²SCAN-D4 against ωB97M-V": {"on_each_member's_sign": {"agree": 7, "disagree": 0}, "on_each_pair's_order": {"agree": 17, "disagree": 0, "too_close_to_tell": 4}, "mean_difference": 0.149, "mean_absolute_difference_as_percent_of_the_mean_size": 1.3, "mean_absolute_difference_in_changes_between_members_as_percent_of_their_mean_size": 16.2}, "B2GP-PLYP-D3(BJ) against ωB97M-V": {"on_each_member's_sign": {"agree": 7, "disagree": 0}, "on_each_pair's_order": {"agree": 17, "disagree": 0, "too_close_to_tell": 4}, "mean_difference": 0.206, "mean_absolute_difference_as_percent_of_the_mean_size": 1.7, "mean_absolute_difference_in_changes_between_members_as_percent_of_their_mean_size": 9.7}}}, {"quantity": "the threshold at 0 K of dissociative attachment, with the electron on what remains, in eV", "methods_and_checks": ["A threshold is the least energy that an electron has to bring for the parts at rest, with no barrier or resonance calculated, and a negative one means that the step gives out energy. Single points in PySCF, in a triple-zeta basis with diffuse functions (quadruple zeta for CCSD(T)), on ωB97X-D3(BJ) structures, with a shared spin–orbit shift and, unless the value is vertical, zero-point energy. A member may never have been made. Each ion has the lowest form that any start reached. Other isomers weren't searched for, and may lie lower. Thresholds of attachment aren't checked against measurements."], "members": [{"member": "e⁻ + Mg(OH)(acac) → Mg(OH)⁻ + acac", "ωB97M-V": 4.01, "PBE0-D3(BJ)": 3.9, "r²SCAN-D4": 4.03, "B2GP-PLYP-D3(BJ)": 4.21, "CCSD(T)": 4.06}, {"member": "e⁻ + Mn(OH)(acac) → Mn(OH)⁻ + acac", "ωB97M-V": 3.39, "PBE0-D3(BJ)": 3.52, "r²SCAN-D4": 3.58, "B2GP-PLYP-D3(BJ)": 3.64}, {"member": "e⁻ + Ni(OH)(acac) → Ni(OH)⁻ + acac", "note": "The methods disagree on the spin of Ni(OH)⁻: the singlet is lower in B2GP-PLYP-D3(BJ), by up to 0.42 eV. The relaxed Ni(OH)⁻ is taken as the triplet in every method.", "ωB97M-V": 3.15, "PBE0-D3(BJ)": 3.1, "r²SCAN-D4": 3.23, "B2GP-PLYP-D3(BJ)": 3.52}, {"member": "e⁻ + Pt(OH)(acac) → Pt(OH)⁻ + acac", "ωB97M-V": 1.72, "PBE0-D3(BJ)": 1.72, "r²SCAN-D4": 1.82, "B2GP-PLYP-D3(BJ)": 1.67}, {"member": "e⁻ + Zn(OH)(acac) → Zn(OH)⁻ + acac", "ωB97M-V": 2.53, "PBE0-D3(BJ)": 2.52, "r²SCAN-D4": 2.54, "B2GP-PLYP-D3(BJ)": 2.7}, {"member": "e⁻ + Ge(OH)(acac) → Ge(OH)⁻ + acac", "ωB97M-V": 3.52, "PBE0-D3(BJ)": 3.33, "r²SCAN-D4": 3.3, "B2GP-PLYP-D3(BJ)": 3.66}, {"member": "e⁻ + Sn(OH)(acac) → Sn(OH)⁻ + acac", "ωB97M-V": 3.12, "PBE0-D3(BJ)": 2.94, "r²SCAN-D4": 2.93, "B2GP-PLYP-D3(BJ)": 3.27}], "agreement": {"margin": 0.05, "all methods": {"on_each_member's_sign": {"agree": 7, "disagree": 0}, "on_each_pair's_order": {"agree": 19, "disagree": 1, "too_close_to_tell": 1}}, "PBE0-D3(BJ) against ωB97M-V": {"on_each_member's_sign": {"agree": 7, "disagree": 0}, "on_each_pair's_order": {"agree": 19, "disagree": 1, "too_close_to_tell": 1}, "mean_difference": -0.0586, "mean_absolute_difference_as_percent_of_the_mean_size": 3.1, "mean_absolute_difference_in_changes_between_members_as_percent_of_their_mean_size": 15.6}, "r²SCAN-D4 against ωB97M-V": {"on_each_member's_sign": {"agree": 7, "disagree": 0}, "on_each_pair's_order": {"agree": 19, "disagree": 1, "too_close_to_tell": 1}, "mean_difference": -0.00143, "mean_absolute_difference_as_percent_of_the_mean_size": 3.8, "mean_absolute_difference_in_changes_between_members_as_percent_of_their_mean_size": 20.6}, "B2GP-PLYP-D3(BJ) against ωB97M-V": {"on_each_member's_sign": {"agree": 7, "disagree": 0}, "on_each_pair's_order": {"agree": 19, "disagree": 0, "too_close_to_tell": 2}, "mean_difference": 0.176, "mean_absolute_difference_as_percent_of_the_mean_size": 6.2, "mean_absolute_difference_in_changes_between_members_as_percent_of_their_mean_size": 16.8}}}]}